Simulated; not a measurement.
{"formula": "Rb2ZrF6", "space_group": "P-3m1", "property": "the electronic and static permittivities, Born charges and optical vibrations at Γ", "method": {"name": "the dielectric response, starting from the crystal as relaxed in BLYP", "program": "our DFT code", "run_in": "BLYP", "as_run": ["Our DFT code calculated the response to a field and the vibrations at Γ by perturbation theory in BLYP, for the relaxed crystal."], "by_quantity": ["birefringence: BLYP, of the electrons alone, at long wavelengths; in size", "refractive index: BLYP, of the electrons alone, at long wavelengths"], "in_general": "Perturbation theory gives the electronic permittivity and, except in most magnets, the Born charges. Where it can't take the ground state's functional, another stands in. Harmonic vibrations give the ions' part. Against measurements, r²SCAN's electronic permittivity was typically 5% off (HSE06's 2%), at worst 31% high or 66% low, and the top frequency 3%. Across 120 crystals, r²SCAN's static permittivity was typically 4% off below 20, and 21% above. Our DFT code gives the electrons' response and force constants. A repeat uses VASP. Our own scripts take slopes where runs give only forces or Berry phases, impose symmetry and sum rules, find the modes, and apply Gonze and Lee's formulas."}, "notes": ["Our DFT code calculated the response to a field and the vibrations at Γ by perturbation theory in BLYP, for the relaxed crystal."], "caution": "Some of these results are doubtful; see the notes after them.", "values": {"electronic_permittivity": 2.1, "static_permittivity": null, "refractive_index": 1.449, "birefringence": 0.013, "lowest_optical_vibration_at_Γ_in_cm⁻¹": -42, "highest_vibration_at_Γ_without_the_longitudinal_shift_in_cm⁻¹": 544, "highest_vibration_at_Γ_with_the_longitudinal_shift_in_cm⁻¹": 546}, "structure": {"cell": {"a": 6.33, "c": 5.031}, "sites": [["Rb", "2d", "1/3", "2/3", 0.3227], ["Zr", "1a", 0, 0, 0], ["F", "6i", 0.1552, 0.8448, 0.7755]], "relaxed_in": "BLYP", "starting_structure": "a measured one from the Crystallography Open Database"}, "notes_on_the_results": {"notes": ["Electronic permittivity ε∞, with the ions held: 2.11 in the plane of a and b and 2.07 along c, with a mean of 2.10. Well below the gap and above the vibrations, the mean gives a refractive index of 1.449, and the birefringence is 0.013, with the lower index for a field along c.", "Born charges in e, as means over directions: Rb +1.26, Zr +4.21, F −1.12 (principal values −1.84, −0.79 and −0.74).", "The static permittivity is too unsure to count as a result. A vibration at Γ is imaginary, at 42i cm⁻¹, so in BLYP the crystal would distort, unless zero-point motion or heat holds it. The ions' response holds only at a minimum. Moving the atoms along the vibration at 42i cm⁻¹ would lower the space group to P-3. As calculated, the static permittivity would be 12.0 in the plane of a and b and 12.2 along c, with a mean of 12.1.", "Optical vibrations at Γ, without the longitudinal shift, in cm⁻¹: 42i, 52, 52 (×2), 54*, 59* (×2), 68 (×2), 127, 129* (×2), 175*, 210* (×2), 221 (×2), 237, 430 (×2), 461*, 468* (×2), 544. Those marked * are infrared-active. The lowest one's kinetic energy is 100% F, and the highest one's 100% F. With the field that a long polar wave brings, the highest frequency in any direction is 546 cm⁻¹, and that vibration's kinetic energy is 67% F and 32% Zr."], "on_the_method": {"caveats": ["The static permittivity is too unsure to count as a result. A vibration at Γ is imaginary, at 42i cm⁻¹, so in BLYP the crystal would distort, unless zero-point motion or heat holds it."]}}, "run_times": {"this_calculation": ["Our DFT code, BLYP DFPT Γ-point phonons, permittivity and Born charges with their ground state (9 atoms, 80 k-points): 1.8 min on 4 vCPUs (Intel Xeon)."]}}